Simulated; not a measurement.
{"formula": "Sc5Bi2As2", "space_group": "Cmce", "property": "orbital make-up of the electronic states", "method": {"name": "r²SCAN, with Löwdin's projections of the states", "program": "our DFT code", "known_error": "In our tests on 61 crystals, our DFT code and VASP agreed within 0.05 eV on a centre and 1 point on a share nine times in ten, but another choice of orbitals often changes a share by 10 to 60% of itself, and typically moves a centre by 0.1 eV, or by 0.3 for an early metal's d and 0.7 for a metal's p."}, "notes": ["Our DFT code projects the states on free atoms' orbitals, made orthogonal by Löwdin's method, and our own script averages over energy, so counts and shares are approximate.", "A shell's centre is the mean energy of the middle 80% of its filled states, over all its element's atoms, and its marks are the means around their 10% and 90% points. Its count includes its share of the bonds, so a formally empty shell has one too.", "Energies are from the Fermi level, and states are counted down to −17 eV. A shell may have gaps between its marks, so its centre is a mean and needn't be a level. Weight in a distant band can pull a mark far out, and the centre too.", "Densities of states are of both spins, and are converged to about 5%, except beside narrow peaks and in dips. Those at the Fermi level are averaged over about 0.1 eV, so beside a steep edge they take in its tail.", "The rest of the states lies in shells that aren't named, such as most elements' outer s, or in no orbital, as between the atoms. Most metals' empty p shells aren't projected on, so their neighbours' counts and shares take in part of that weight.", "The d shell of Sc is wide enough to take in part of the neighbours' states, so its weight in the filled states and at the Fermi level can be too high.", "These states are calculated without spin–orbit coupling, which would split Bi 6p."], "caution": "The crystal's structure or ground state is in some doubt; see the notes after the results.", "structure": {"cell": {"a": 14.328, "b": 7.566, "c": 7.567}, "sites": [["Sc", "4a", 0, 0, 0], ["Sc", "16g", 0.1204, 0.1506, 0.3448], ["Bi", "8d", 0.2043, 0, 0], ["As", "8f", 0, 0.1502, 0.6464]], "relaxed_in": "r²SCAN", "starting_structure": "a calculated one from the Alexandria database"}, "values": {"filled_shells": {"Sc 3d": {"electrons_per_atom": 1.9, "centre_eV": -2.23, "lower_mark_eV": -6.7, "upper_mark_eV": -0.2}, "Bi 6s": {"electrons_per_atom": 1.7, "centre_eV": -11.39, "lower_mark_eV": -11.9, "upper_mark_eV": -10.0}, "Bi 6p": {"electrons_per_atom": 4.0, "centre_eV": -2.89, "lower_mark_eV": -4.7, "upper_mark_eV": -1.4}, "As 4s": {"electrons_per_atom": 1.6, "centre_eV": -11.71, "lower_mark_eV": -12.5, "upper_mark_eV": -10.0}, "As 4p": {"electrons_per_atom": 4.0, "centre_eV": -3.78, "lower_mark_eV": -5.3, "upper_mark_eV": -2.1}}, "states_at_the_fermi_level_per_eV_per_atom": 0.6, "mean_states_per_eV_per_atom_in_ranges_from_the_fermi_level": {"−1.5 to 0 eV": 0.36, "−0.3 to 0 eV": 0.57, "0 to 0.3 eV": 0.67, "0 to 1.5 eV": 0.89}, "shares_at_the_fermi_level_percent": {"Sc 3d": 86, "Bi 6p": 3, "As 4p": 2, "the rest": 8}, "states_at_the_fermi_level_per_eV_per_atom_of_its_element": {"Sc 3d": 0.92, "Bi 6s": 0.008, "Bi 6p": 0.084, "As 4s": 0.009, "As 4p": 0.065}}, "ground_state": {"method": "r²SCAN", "program": "our DFT code", "energy_above_hull_meV_per_atom": 59, "magnetic_order": "ferromagnetic"}, "notes_on_the_results": {"notes": ["Within 1.5 eV of the Fermi level the density of states, per eV and atom and averaged over about 0.1 eV, is highest (1.26) at the upper end of that range. Within 1.5 eV of the Fermi level it is lowest (0.13) at −0.85 eV.", "The remaining notes are on the crystal's structure and ground state.", "DFT often gives a metal weak moments that the real one lacks, so this one's may not be real."]}, "run_times": {"this_property": ["Our DFT code, r²SCAN single point with density of states (18 atoms, 180 k-points, 900-point k-mesh for the density of states, spin-polarised): 3.5 min on 16 vCPUs (Intel Xeon)."]}}